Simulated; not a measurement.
{"formula": "Zn2Al2S5", "space_group": "P2_1", "property": "Seebeck coefficient against doping and temperature", "of": {"carriers": "holes"}, "method": {"name": "Boltzmann equation at a constant relaxation time, on r²SCAN's bands with spin–orbit coupling", "program": "The DFT code and BoltzTraP2 26.3.1", "known_error": "In our only tests with gaps over 1 eV in r²SCAN, on three oxides and TiCoSb, whose gaps reach 2.2 eV, it fell short of all 14 measured coefficients, typically by a third."}, "notes": ["BoltzTraP2 interpolated the bands from 169 k-points that symmetry leaves distinct, and misses further points near the edges by about 4 meV.", "Each mass is that of one parabolic band with as many holes and the same conductivity or Seebeck coefficient.", "The values without an axis are for grains of all orientations side by side. In so low a symmetry the axes are the conductivity's principal ones, which are found anew at each doping and temperature.", "While one sign of carrier conducts, the coefficient depends on how the relaxation time changes with energy, and not on its length. The second set of values has scattering in proportion to the density of states, which in doped crystals missed measurements by more, nearly always falling short, and sometimes had the wrong sign.", "Doping only moves the Fermi level in the static crystal's bands, which is crude at 10²¹ per cm³. Phonon drag and polarons are left out, and whether the crystal can be so doped or so heated isn't calculated.", "The remaining notes are on the crystal's structure and ground state.", "The gap in r²SCAN is typically 20 to 30% too narrow, by our tests."], "caution": "Some of these results are doubtful; see the notes after them.", "structure": {"cell": {"a": 6.508, "b": 6.148, "c": 9.895, "beta": 109.16}, "sites": [["Zn", "2a", 0.0304, 0, 0.3893], ["Zn", "2a", 0.2388, 0.9863, 0.8077], ["Al", "2a", 0.1614, 0.4996, -0.0001], ["Al", "2a", 0.3712, 0.4972, 0.3968], ["S", "2a", 0.0406, 0.6156, 0.4009], ["S", "2a", 0.1639, 0.1299, 0.0037], ["S", "2a", 0.2433, 0.6119, 0.8091], ["S", "2a", 0.3758, 0.1286, 0.4057], ["S", "2a", 0.4276, 0.6228, 0.1983]], "relaxed_in": "r²SCAN", "starting_structure": "a calculated one from the Materials Project"}, "values": {"net_doping_per_cm3": [1e+18, 1e+19, 1e+20, 1e+21], "seebeck_coefficient_microvolt_per_K": {"300 K": [596, 399, 211, 77], "600 K": [706, 508, 313, 142], "900 K": [768, 570, 373, 187]}, "seebeck_coefficient_with_scattering_by_density_of_states_microvolt_per_K": {"300 K": [526, 329, 146, 7], "600 K": [627, 429, 234, 62], "900 K": [691, 492, 296, 112]}, "seebeck_coefficient_by_axis_microvolt_per_K": {"best conducting": {"300 K": [578, 381, 191, 52], "600 K": [676, 478, 284, 114], "900 K": [742, 543, 347, 165]}, "second": {"300 K": [640, 443, 254, 113], "600 K": [750, 552, 356, 173], "900 K": [796, 598, 400, 207]}, "third": {"300 K": [625, 427, 234, 80], "600 K": [723, 525, 329, 152], "900 K": [783, 585, 388, 200]}}, "conductivity_over_relaxation_time_1e18_per_ohm_m_s": {"300 K": [0.015, 0.15, 1.4, 9.3], "600 K": [0.01, 0.099, 0.96, 7.5], "900 K": [0.007, 0.07, 0.69, 5.9]}, "conductivity_over_relaxation_time_by_axis_1e18_per_ohm_m_s": {"best conducting": {"300 K": [0.031, 0.31, 2.8, 14], "600 K": [0.017, 0.16, 1.6, 10], "900 K": [0.01, 0.1, 0.99, 7.7]}, "second": {"300 K": [0.0094, 0.094, 0.95, 9.8], "600 K": [0.0089, 0.089, 0.89, 8.5], "900 K": [0.0075, 0.075, 0.75, 7.0]}, "third": {"300 K": [0.0057, 0.057, 0.57, 4.3], "600 K": [0.0045, 0.044, 0.44, 3.6], "900 K": [0.0034, 0.034, 0.33, 2.9]}}, "fermi_level_below_the_valence_band_top_eV": {"300 K": [-0.12, -0.06, 0.01, 0.12], "600 K": [-0.3, -0.19, -0.06, 0.08], "900 K": [-0.52, -0.34, -0.16, 0.03]}, "conductivity_mass_in_electron_masses": {"300 K": [1.8, 1.8, 2.0, 3.0], "600 K": [2.8, 2.8, 2.9, 3.8], "900 K": [4.0, 4.0, 4.1, 4.8]}, "seebeck_mass_in_electron_masses": {"300 K": [2.2, 2.2, 2.3, 2.7], "600 K": [2.6, 2.6, 2.6, 2.8], "900 K": [2.8, 2.8, 2.8, 2.9]}, "highest_power_factor_over_relaxation_time_1e10_W_per_m_K2_s": {"300 K": 6.9, "600 K": 15, "900 K": 21}, "doping_at_that_power_factor_per_cm3": {"300 K": 2e+20, "600 K": 7e+20, "900 K": 1e+21}, "seebeck_coefficient_at_that_power_factor_microvolt_per_K": {"300 K": 155, "600 K": 162, "900 K": 187}, "gap_of_these_bands_eV": 3.71}, "ground_state": {"method": "r²SCAN", "program": "dft", "energy_above_hull_meV_per_atom": 15, "magnetic_order": "none"}, "notes_on_the_results": {"notes": ["The bands have a gap of 3.71 eV, against a gap of 3.71 eV without spin–orbit coupling.", "Within 0.3 eV of their top, the valence bands have maxima at Γ (one valley), at Γ (one valley, 0.10 eV lower), at the zone-boundary point k = (0, 0, 0.5) (one valley, in one spin–orbit branch, 0.12 eV lower), at Γ (one valley, 0.15 eV lower) and further off at other points. Here k is in the reciprocal axes of the conventional cell. Valleys with a barrier of under 15 meV between them count as one. Where the coupling parts the spins, a valley that is named for a point may lie beside it.", "The highest power factor is sought among the dopings of 10¹⁷ to 10²¹ per cm³ that give the coefficient the carriers' own sign, and leave the Fermi level within 0.5 eV of the gap. At 900 K it is still rising at one of those limits."]}, "run_times": {"this_property": ["r²SCAN+SOC single point with band energies, 3 runs (18 atoms, 24 k-points): from 23 s (bands at 33 k-points) to 89 s (bands at 130 k-points) on 16 vCPUs (AMD EPYC), summing to 2.5 min.", "BoltzTraP2, band interpolation and Boltzmann transport (18 atoms, 28 bands, 169 irreducible k-points): 6 s on 4 vCPUs (Intel Xeon).", "BoltzTraP2, band interpolation and search for valleys (18 atoms, 28 bands, 169 irreducible k-points): 2 s on 4 vCPUs (Intel Xeon).", "Together these used 41 vCPU-minutes."]}}